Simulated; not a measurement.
{"formula": "CaAu2F12", "space_group": "C2", "property": "Seebeck coefficient against doping and temperature", "of": {"carriers": "electrons"}, "method": {"name": "Boltzmann equation at a constant relaxation time, on HSE06's bands with spin–orbit coupling, as our own script fitted them to its levels and r²SCAN's", "program": "The DFT code and BoltzTraP2 26.3.1", "known_error": "In our only tests with gaps over 1 eV in r²SCAN, on three oxides and TiCoSb, whose gaps reach 2.2 eV, it fell short of all 14 measured coefficients, typically by a third. Our checks add no k-points between the lines that a note describes, so a value can occasionally be off by several times what they show, above all where many bands cross near an edge, as in a supercell."}, "notes": ["Each mass is that of one parabolic band with as many electrons and the same conductivity or Seebeck coefficient.", "The values without an axis are for grains of all orientations side by side. In so low a symmetry the axes are the conductivity's principal ones, which are found anew at each doping and temperature.", "While one sign of carrier conducts, the coefficient depends on how the relaxation time changes with energy, and not on its length. The second set of values has scattering in proportion to the density of states, which in doped crystals missed measurements by more, nearly always falling short, and sometimes had the wrong sign.", "Doping only moves the Fermi level in the static crystal's bands, which is crude at 10²¹ per cm³. Phonon drag and polarons are left out, and whether the crystal can be so doped or so heated isn't calculated.", "The remaining notes are on the crystal's structure and ground state.", "In our tests on compounds of Rh, Ir, Pd, Pt or Au with oxygen or a halogen, the gap in r²SCAN+rVV10 was typically 30 to 50% narrower than HSE06's, which may itself be too wide."], "caution": "Some of these results are doubtful; see the notes after them.", "structure": {"cell": {"a": 5.104, "b": 8.717, "c": 9.591, "beta": 100.35}, "sites": [["Ca", "2a", 0, 0, 0], ["Au", "4c", 0.0849, 0.6629, 0.2642], ["F", "4c", 0.0921, 0.5033, 0.8614], ["F", "4c", 0.1221, 0.8126, 0.8616], ["F", "4c", 0.146, 0.1734, 0.8567], ["F", "4c", 0.1865, 0.6542, 0.6277], ["F", "4c", 0.2171, 0.0135, 0.6218], ["F", "4c", 0.2414, 0.32, 0.6213]], "relaxed_in": "r²SCAN+rVV10", "starting_structure": "a guess, made by putting other elements into another crystal's structure, and relaxing or resizing it with learned potentials"}, "values": {"net_doping_per_cm3": [1e+18, 1e+19, 1e+20, 1e+21], "seebeck_coefficient_microvolt_per_K": {"300 K": [-735, -536, -340, -155], "600 K": [-806, -607, -409, -212], "900 K": [-840, -641, -443, -244]}, "seebeck_coefficient_with_scattering_by_density_of_states_microvolt_per_K": {"300 K": [-652, -454, -258, -86], "600 K": [-753, -555, -357, -164], "900 K": [-801, -603, -404, -207]}, "seebeck_coefficient_by_axis_microvolt_per_K": {"best conducting": {"300 K": [-726, -528, -332, -149], "600 K": [-802, -604, -406, -210], "900 K": [-840, -641, -443, -244]}, "second": {"300 K": [-732, -534, -338, -152], "600 K": [-802, -604, -405, -208], "900 K": [-836, -637, -439, -240]}, "third": {"300 K": [-776, -578, -380, -182], "600 K": [-822, -624, -425, -225], "900 K": [-846, -648, -450, -250]}}, "conductivity_over_relaxation_time_1e18_per_ohm_m_s": {"300 K": [0.0051, 0.051, 0.5, 4.1], "600 K": [0.0027, 0.026, 0.26, 2.4], "900 K": [0.0016, 0.016, 0.16, 1.5]}, "conductivity_over_relaxation_time_by_axis_1e18_per_ohm_m_s": {"best conducting": {"300 K": [0.009, 0.089, 0.87, 7.0], "600 K": [0.0045, 0.045, 0.44, 3.9], "900 K": [0.0027, 0.027, 0.27, 2.5]}, "second": {"300 K": [0.0041, 0.041, 0.4, 3.3], "600 K": [0.0021, 0.021, 0.21, 1.9], "900 K": [0.0013, 0.013, 0.13, 1.2]}, "third": {"300 K": [0.0021, 0.021, 0.21, 2.1], "600 K": [0.0014, 0.014, 0.14, 1.3], "900 K": [0.00091, 0.0091, 0.091, 0.86]}}, "fermi_level_above_the_conduction_band_bottom_eV": {"300 K": [-0.16, -0.1, -0.04, 0.03], "600 K": [-0.39, -0.27, -0.15, -0.03], "900 K": [-0.64, -0.46, -0.29, -0.1]}, "conductivity_mass_in_electron_masses": {"300 K": [5.6, 5.6, 5.7, 6.8], "600 K": [11, 11, 11, 12], "900 K": [17, 17, 17, 19]}, "seebeck_mass_in_electron_masses": {"300 K": [6.5, 6.5, 6.5, 6.4], "600 K": [5.6, 5.6, 5.6, 5.3], "900 K": [4.9, 4.9, 4.8, 4.7]}, "highest_power_factor_over_relaxation_time_1e10_W_per_m_K2_s": {"300 K": 10, "600 K": 11, "900 K": 9.1}, "doping_at_that_power_factor_per_cm3": {"300 K": 7e+20, "600 K": 1e+21, "900 K": 1e+21}, "seebeck_coefficient_at_that_power_factor_microvolt_per_K": {"300 K": -179, "600 K": -212, "900 K": -244}, "gap_of_these_bands_eV": 4.14}, "ground_state": {"method": "r²SCAN+rVV10", "program": "dft", "energy_above_hull_meV_per_atom": 0, "magnetic_order": "none"}, "notes_on_the_results": {"notes": ["The electrons are so heavy that they may hop rather than move in bands, which the calculation assumes.", "The bands are r²SCAN's, corrected by a fit to HSE06's own levels at 44 k-points. Near the edges the fit misses a point that is left out of it by about 1 meV, on average.", "The bands have a gap of 4.14 eV, against a gap of 2.47 eV in r²SCAN with spin–orbit coupling.", "Within 0.3 eV of their bottom, the conduction bands have minima at the zone-boundary point k = (0, 1, 0) (one valley), at the zone-boundary point k = (0.5, 0.5, 0) (one valley, 0.04 eV higher), at the zone-boundary point k = (0.5, 0.5, 0) (one valley, 0.04 eV higher), at a point near k = (0.62, 0.02, −0.63) (2 valleys, 0.12 eV higher) and further off at other points. Here k is in the reciprocal axes of the conventional cell. Valleys with a barrier of under 15 meV between them count as one. Where two bands cross, the interpolation can make the crossing look like a valley.", "The sums count the calculated bands' states within 1.2 eV of the band edges, with BoltzTraP2's limit on the Fermi function's argument (fd._FD_XMAX) set to 60. For the second set, our script finds the mean squared velocity at each energy in bins of 0.005 meV, on up to eight randomly shifted k-meshes.", "BoltzTraP2 interpolated the bands from 1,252 k-points that symmetry leaves distinct, and misses further points near the edges by about 1 meV. The crystal's lattice planes lie up to 9.4 Å apart, so each k-point near a band edge was put on a line of 16 across the zone, at right angles to those planes. As a check, the sums were repeated with lines of half as many, and with a Fourier series that is smoother from one line to the next, each time with other random shifts. That changes the given tables of Seebeck coefficients and conductivities by 3% or less, with a coefficient's size taken as at least 86 μV/K and at most 500.", "The highest power factor is sought among the dopings of 10¹⁷ to 10²¹ per cm³ that give the coefficient the carriers' own sign, and leave the Fermi level within 0.5 eV of the gap. At 600 and 900 K it is still rising at one of those limits.", "The remaining notes are on the crystal's structure and ground state.", "The crystal's relaxation began in space group P1 with 15 atoms in the primitive cell, and ended within 0.03 Å of the higher symmetry of space group C2.", "An estimate puts this formula's other structure higher. It rests on a stored DFT result in the DFT code's r²SCAN, shifted by a fit to the scale of the DFT code's r²SCAN+rVV10. Only the shift depends on a structure that a learned potential relaxed."]}, "run_times": {"this_property": ["r²SCAN single point (15 atoms, 60 k-points): 28 s on 4 vCPUs (AMD EPYC).", "r²SCAN single point (15 atoms, 224 k-points): 22 s on 16 vCPUs (AMD EPYC).", "r²SCAN single point with band energies, 2 runs (15 atoms, 60 k-points): 12 s (bands at 37 k-points) and 18 s (bands at 133 k-points) on 16 vCPUs (AMD EPYC).", "r²SCAN+SOC single point with band energies, 4 runs (15 atoms, 60 k-points): from 32 s (bands at 12 k-points) to 1.7 min (bands at 114 k-points) on 16 vCPUs (Intel Xeon), summing to 4.2 min.", "Gaussian-process model of a hybrid's correction to the bands, 3 runs: 2 to 3 s each on 4 vCPUs (AMD EPYC), summing to 8 s.", "HSE06+SOC single point with band energies, 2 runs (15 atoms, 24 k-points, light settings): 3.7 min (bands at 12 k-points) and 4.7 min (bands at 18 k-points) on 16 vCPUs (Intel Xeon).", "r²SCAN+SOC single point with band energies, 10 runs (15 atoms, 60 k-points): from 67 s to 2.6 min (both of those: bands at 110 k-points) on 16 vCPUs (Intel Xeon), summing to 17 min.", "BoltzTraP2, band interpolation and Boltzmann transport, 3 runs (15 atoms, 28 bands): from 45 s (628 irreducible k-points) to 77 s (1,252 irreducible k-points) on 4 vCPUs (AMD EPYC), summing to 3.2 min.", "BoltzTraP2, band interpolation and search for valleys (15 atoms, 28 bands, 164 irreducible k-points): 3 s on 4 vCPUs (AMD EPYC).", "Together these used 8.5 vCPU-hours."]}}